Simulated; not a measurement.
{"material": "amorphous SiO₂/largely crystalline HfO₂ with an oxide layer of 50% Tc and 50% Y, at 3.6×10¹⁴ cations/cm²", "family": "thinner and thicker dipole layers between amorphous silica and largely crystalline hafnia", "design": {"dopant": "Tc", "codopant": "Y", "share": 50, "cations": 4}, "added_cations_1e14_per_cm2": {"Tc": 1.81, "Y": 1.81}, "method": "Learned potentials made this structure. NEP89 quenched the two films, and PET-MAD relaxed them, and then, with every mass set to 25 u, melted the middle of the stack at 5000 K, held it at 3200 K for 4.5 ps, cooled it to 1400 K in 9 ps and then to 100 K, and relaxed it. r²SCAN at 500 eV (PAW, Γ point, dipole correction) then relaxed it for up to 12 steps, towards 0.12 eV/Å. Atoms tagged 0 stayed where the potentials put them, and those tagged 2 moved as one body. The undoped stacks' and crystalline oxides' values were calculated beforehand in the DFT code, with the same PAW files. A threshold shift is the vacuum step of a blank, which is the same stack with a layer of HfO₂, less this stack's. In trials with Tc alone, at eight cations a cell, no chain of bonds joined the silica to the hafnia in 8 of 11 cells. The shift of such a cell is that of two separate faces with the oxide between them, and not of a bonded gate stack. The blank's layer has as many cations as this one. What HSE06 adds to the blank is taken from a blank with eight. No cell was tested for whether bonds still join the silica to the hafnia.", "check_against_measurements": "At this dose the method failed its check. With La, Al and Y, mean shifts from the blank were 0.165 V off, where predicting no shift gives 0.166, though the three came out in the measured order. From the stack with no layer, which wasn't the check's zero, they were 0.05 V off. The measured values were interpolated or scaled from other doses, and the other elements and quantities are unchecked at this one. No measured shift was compared for Tc. Measured with Y alone, in other stacks: −0.14 V for 0.1 nm of its oxide, and −0.22 V for 0.7 nm (Zheng et al., IEEE Transactions on Electron Devices, 2022).", "limits": "There is no silicon channel, gate metal or fixed charge, and the layer was put at the interface by hand. The potentials have no explicit long-range electrostatics. PET-MAD's energies favour large dipoles more than r²SCAN's do, so it probably exaggerates differences between layers. The slab's free faces can set its gap. The melt's height is fixed by an assumed volume for each oxide, which the added thickness mostly repeats.", "note": "This is one small glass. Its step scatters from glass to glass by 0.6 to 1.2 V, depending on the layer, so only the mean of many is a prediction. A state's shares are as the DFT code divides it among the atoms, and another division would give other shares.", "zero_of_the_shifts": "The blank only adds HfO₂ to HfO₂, which should shift nothing, yet its vacuum step lies 0.21 ± 0.05 V from that of the stack with no layer, for an unknown cause. So the zero of these shifts is unsure by about that much, and those from the blank were mostly more negative than the measured ones.", "threshold_shift_of_all_cells_V": {"mean": -0.266, "standard_error": 0.083, "cells": 114, "mean_from_the_stack_with_no_layer": -0.044}, "r2SCAN": {"vacuum_step_hafnia_less_silica_eV": -0.116, "slab_gap_eV": 0.634, "highest_filled_state_shares": {"O": 0.96, "Si": 0.0, "Hf": 0.04, "Tc": 0.0, "Y": 0.0}, "lowest_empty_state_shares": {"O": 0.5, "Si": 0.0, "Hf": 0.02, "Tc": 0.48, "Y": 0.01}, "threshold_shift_V": -1.551, "largest_force_left_eV_per_angstrom": 0.586, "dopants": {"Tc": {"effective_coordination_number": 3.92, "oxygen_bond_angstrom": 1.717, "share_of_its_oxygens_on_Si": 0.0, "share_of_its_oxygens_on_Hf": 0.5}, "Y": {"effective_coordination_number": 5.03, "oxygen_bond_angstrom": 2.259, "share_of_its_oxygens_on_Si": 0.1, "share_of_its_oxygens_on_Hf": 0.7}}, "Si_O_Si_bridges": 46, "oxygens_on_one_Si": 4, "O_O_bonds": 0}, "structure_from_the_learned_potentials": {"cell_angstrom": [10.5, 10.5, 29.0], "elements": "O O O Si O O Si O O Si Si Si O O Si Si O Si O Si O Si Si Si O O Si O Si O O O Si Si O O Si O O Si O O Si O O O O O O O O O O Si O Si Si O O Si O O O O O O O O Si O O O O O O O Hf Hf Hf Hf Hf Hf O Hf O Hf O O O O Hf O Hf O O O Hf O O Hf O O O O O O Hf Hf O O O O Hf Hf O O O O O O O O O O Hf O O O O O Hf Hf Hf Hf O Hf O Hf O O O O O Hf O Tc O Tc O O Y O O Y O O O O", "tags": "10010000100000111011110111110010001010000100001011110011000110000111010121122221211111121222112222112211111121212121211121222121221122221212122111111111111111", "positions_angstrom": [[1.262, 10.258, 13.027], [1.394, 6.51, 7.575], [8.62, 4.161, 5.317], [0.496, 6.644, 11.11], [8.257, 10.079, 8.857], [5.277, 7.773, 5.789], [3.845, 8.242, 6.357], [9.301, 0.424, 6.756], [5.334, 8.241, 10.321], [4.896, 7.31, 9.068], [1.675, 0.043, 8.943], [8.517, 4.153, 8.445], [9.757, 8.275, 7.489], [2.667, 0.768, 7.906], [8.447, 10.245, 10.49], [7.134, 2.537, 11.129], [5.826, 2.249, 12.032], [6.628, 7.547, 6.643], [4.145, 6.069, 9.845], [0.923, 9.668, 11.578], [4.089, 2.06, 10.104], [6.399, 8.059, 11.544], [4.367, 3.67, 6.36], [4.319, 7.607, 13.676], [9.958, 9.978, 10.978], [9.669, 5.919, 11.723], [8.205, 5.401, 11.246], [1.008, 8.04, 11.767], [2.022, 5.938, 6.192], [6.277, 7.185, 8.21], [7.541, 9.17, 11.298], [3.202, 4.806, 6.226], [3.911, 0.792, 6.895], [8.727, 9.536, 7.407], [6.528, 2.764, 9.626], [3.847, 7.892, 7.961], [1.793, 9.577, 14.417], [3.892, 2.138, 5.937], [4.679, 3.568, 7.949], [0.535, 7.675, 8.295], [0.061, 2.708, 6.486], [7.828, 3.883, 11.779], [7.195, 4.681, 5.988], [7.486, 8.92, 6.575], [1.434, 8.998, 8.539], [0.747, 5.16, 5.475], [0.53, 8.952, 15.164], [3.81, 9.864, 6.114], [10.484, 7.032, 9.64], [8.077, 1.239, 11.011], [1.854, 4.744, 17.524], [3.476, 1.835, 12.841], [7.202, 4.192, 7.526], [10.064, 4.243, 6.137], [7.082, 6.548, 11.578], [3.419, 5.638, 11.258], [5.148, 2.332, 8.878], [7.341, 6.294, 5.926], [0.371, 0.977, 8.742], [4.268, 2.569, 11.645], [1.975, 10.391, 10.537], [2.702, 7.331, 5.603], [9.688, 4.899, 7.588], [8.979, 2.593, 8.562], [5.714, 4.137, 5.51], [1.793, 5.658, 11.096], [3.906, 4.148, 11.65], [8.269, 5.123, 9.673], [9.943, 1.676, 7.61], [3.807, 6.558, 12.528], [5.21, 1.019, 7.891], [3.086, 8.614, 14.046], [9.985, 0.858, 23.683], [4.875, 6.9, 15.017], [10.277, 10.265, 19.983], [1.236, 3.251, 21.667], [2.988, 4.668, 22.148], [1.236, 2.006, 23.254], [8.242, 7.25, 23.258], [9.85, 8.967, 16.837], [6.488, 4.669, 22.147], [9.557, 1.181, 18.728], [0.344, 3.604, 15.671], [8.529, 6.691, 19.695], [5.59, 8.362, 12.928], [6.462, 0.344, 18.377], [7.912, 2.93, 16.206], [8.247, 8.5, 21.675], [5.044, 3.665, 17.695], [1.237, 5.779, 21.867], [9.988, 9.914, 22.161], [1.239, 8.5, 21.674], [1.514, 2.387, 17.141], [9.685, 8.014, 18.789], [9.992, 8.547, 23.637], [2.987, 8.549, 23.631], [8.237, 2.003, 23.253], [2.985, 3.301, 23.623], [5.498, 9.225, 17.678], [7.063, 4.069, 18.097], [9.986, 3.299, 23.628], [4.736, 0.53, 21.864], [8.457, 10.338, 17.643], [6.271, 4.322, 19.919], [8.322, 5.577, 18.144], [4.966, 1.337, 19.05], [1.215, 4.43, 19.446], [3.904, 1.521, 14.728], [4.739, 5.783, 21.86], [10.391, 5.708, 14.037], [6.485, 3.3, 23.618], [3.088, 4.616, 20.119], [2.985, 9.917, 22.157], [4.944, 8.36, 19.447], [2.992, 6.106, 23.676], [7.708, 2.103, 18.638], [8.239, 0.527, 21.868], [9.95, 5.146, 20.13], [3.058, 2.9, 15.753], [2.538, 2.529, 18.772], [2.987, 0.86, 23.679], [5.549, 3.176, 14.534], [1.235, 0.528, 21.87], [4.734, 3.256, 21.664], [6.487, 9.918, 22.156], [6.39, 9.802, 20.039], [6.489, 6.106, 23.675], [0.369, 0.719, 17.256], [8.243, 3.251, 21.666], [8.24, 5.78, 21.864], [2.304, 6.786, 17.509], [4.428, 3.153, 19.517], [4.736, 2.006, 23.248], [4.74, 7.253, 23.254], [9.988, 6.104, 23.68], [9.989, 4.666, 22.152], [6.614, 7.223, 19.29], [1.239, 7.251, 23.259], [1.463, 8.595, 17.577], [6.49, 8.548, 23.628], [3.037, 9.282, 19.916], [4.738, 8.505, 21.672], [6.485, 0.86, 23.677], [1.132, 8.688, 19.572], [7.851, 1.429, 13.849], [0.64, 5.312, 15.464], [1.56, 6.659, 19.32], [6.94, 2.145, 15.046], [0.022, 2.976, 18.484], [8.347, 8.094, 16.064], [4.492, 4.766, 15.888], [6.47, 5.224, 16.448], [2.329, 5.865, 15.319], [6.515, 7.337, 16.758], [5.753, 0.935, 15.74], [10.479, 6.389, 16.619], [4.172, 6.96, 17.973], [2.498, 0.293, 15.279]]}, "structure_after_r2SCAN": {"cell_angstrom": [10.5, 10.5, 29.0], "elements": "O O O Si O O Si O O Si Si Si O O Si Si O Si O Si O Si Si Si O O Si O Si O O O Si Si O O Si O O Si O O Si O O O O O O O O O O Si O Si Si O O Si O O O O O O O O Si O O O O O O O Hf Hf Hf Hf Hf Hf O Hf O Hf O O O O Hf O Hf O O O Hf O O Hf O O O O O O Hf Hf O O O O Hf Hf O O O O O O O O O O Hf O O O O O Hf Hf Hf Hf O Hf O Hf O O O O O Hf O Tc O Tc O O Y O O Y O O O O", "tags": "10010000100000111011110111110010001010000100001011110011000110000111010121122221211111121222112222112211111121212121211121222121221122221212122111111111111111", "positions_angstrom": [[1.266, 10.195, 13.059], [1.394, 6.51, 7.575], [8.62, 4.161, 5.317], [0.511, 6.627, 11.12], [8.257, 10.079, 8.857], [5.277, 7.773, 5.789], [3.845, 8.242, 6.357], [9.301, 0.424, 6.756], [5.339, 8.244, 10.318], [4.896, 7.31, 9.068], [1.675, 0.043, 8.943], [8.517, 4.153, 8.445], [9.757, 8.275, 7.489], [2.667, 0.768, 7.906], [8.452, 10.249, 10.487], [7.122, 2.538, 11.142], [5.807, 2.231, 12.065], [6.628, 7.547, 6.643], [4.152, 6.074, 9.836], [0.921, 9.658, 11.587], [4.093, 2.001, 10.081], [6.419, 8.061, 11.528], [4.367, 3.67, 6.36], [4.42, 7.548, 13.689], [9.962, 9.999, 10.986], [9.7, 5.873, 11.746], [8.222, 5.402, 11.246], [0.99, 8.034, 11.765], [2.022, 5.938, 6.192], [6.277, 7.185, 8.21], [7.55, 9.176, 11.286], [3.202, 4.806, 6.226], [3.911, 0.792, 6.895], [8.727, 9.536, 7.407], [6.507, 2.78, 9.647], [3.847, 7.892, 7.961], [1.882, 9.477, 14.401], [3.892, 2.138, 5.937], [4.679, 3.568, 7.949], [0.535, 7.675, 8.295], [0.061, 2.708, 6.486], [7.795, 3.897, 11.764], [7.195, 4.681, 5.988], [7.486, 8.92, 6.575], [1.434, 8.998, 8.539], [0.747, 5.16, 5.475], [0.713, 8.885, 15.29], [3.81, 9.864, 6.114], [10.505, 7.011, 9.643], [8.056, 1.239, 11.006], [2.329, 4.894, 17.668], [3.383, 1.871, 12.753], [7.202, 4.192, 7.526], [10.064, 4.243, 6.137], [7.112, 6.56, 11.55], [3.46, 5.636, 11.259], [5.148, 2.332, 8.878], [7.341, 6.294, 5.926], [0.371, 0.977, 8.742], [4.253, 2.559, 11.595], [1.97, 10.383, 10.541], [2.702, 7.331, 5.603], [9.688, 4.899, 7.588], [8.979, 2.593, 8.562], [5.714, 4.137, 5.51], [1.833, 5.676, 11.132], [3.942, 4.129, 11.553], [8.29, 5.123, 9.673], [9.943, 1.676, 7.61], [3.941, 6.464, 12.555], [5.21, 1.019, 7.891], [3.117, 8.484, 13.972], [10.382, 0.993, 23.876], [5.032, 6.941, 15.055], [10.727, 10.415, 20.108], [1.632, 3.386, 21.86], [3.385, 4.803, 22.341], [1.632, 2.14, 23.448], [8.638, 7.385, 23.451], [10.098, 8.869, 17.04], [6.884, 4.804, 22.341], [10.13, 1.356, 18.809], [0.634, 3.805, 15.836], [8.834, 6.719, 19.86], [5.635, 8.357, 12.918], [7.065, 0.431, 18.635], [7.747, 2.673, 16.284], [8.644, 8.634, 21.868], [5.304, 3.91, 17.899], [1.634, 5.914, 22.061], [10.385, 10.049, 22.354], [1.636, 8.635, 21.868], [2.017, 2.701, 17.366], [10.024, 8.055, 19.019], [10.388, 8.681, 23.83], [3.384, 8.683, 23.824], [8.633, 2.138, 23.446], [3.382, 3.436, 23.816], [5.964, 9.451, 17.847], [7.38, 4.117, 18.217], [10.383, 3.434, 23.821], [5.133, 0.665, 22.057], [9.004, 10.433, 17.789], [6.693, 4.413, 20.063], [8.663, 5.58, 18.316], [5.63, 1.584, 19.128], [1.621, 4.677, 19.667], [3.912, 1.473, 14.582], [5.135, 5.918, 22.053], [10.54, 5.896, 14.2], [6.881, 3.434, 23.812], [3.5, 4.773, 20.31], [3.382, 10.051, 22.35], [5.335, 8.546, 19.616], [3.388, 6.24, 23.869], [8.284, 2.243, 18.718], [8.636, 0.661, 22.062], [10.355, 5.351, 20.33], [3.447, 2.908, 15.777], [3.029, 2.594, 18.982], [3.383, 0.995, 23.872], [5.972, 3.631, 14.415], [1.631, 0.663, 22.063], [5.131, 3.391, 21.858], [6.883, 10.052, 22.349], [6.803, 9.897, 20.252], [6.885, 6.241, 23.868], [0.91, 1.074, 17.338], [8.639, 3.386, 21.86], [8.636, 5.914, 22.057], [2.636, 6.974, 17.618], [4.832, 3.279, 19.738], [5.132, 2.141, 23.442], [5.136, 7.387, 23.447], [10.384, 6.239, 23.873], [10.385, 4.801, 22.346], [6.913, 7.311, 19.412], [1.635, 7.386, 23.452], [1.767, 8.759, 17.74], [6.886, 8.683, 23.821], [3.426, 9.411, 20.074], [5.134, 8.64, 21.865], [6.881, 0.994, 23.87], [1.517, 8.84, 19.758], [8.246, 2.024, 13.698], [0.881, 5.499, 15.579], [1.975, 6.809, 19.443], [7.015, 2.314, 14.793], [0.509, 3.208, 18.732], [8.556, 8.098, 16.278], [4.752, 4.857, 16.074], [6.784, 5.298, 16.528], [2.574, 5.96, 15.373], [6.677, 7.425, 16.878], [5.886, 0.921, 14.965], [10.848, 6.551, 16.848], [4.51, 7.216, 18.022], [2.697, 0.174, 15.178]]}, "run_times": ["melt and quench of 2 cells with the learned potential PET-MAD, 64 runs (158 atoms): 2,080 to 5,128 s each on 4 vCPUs (AMD EPYC, Intel Xeon).", "r²SCAN relaxation, 128 runs (158 atoms): 125 to 677 s each on 16 vCPUs (AMD EPYC, Intel Xeon).", "HSE06 single point, 3 runs (158 atoms): 720 to 1,061 s each on 16 vCPUs (AMD EPYC)."]}